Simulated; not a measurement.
{"material": "Ru₂Si on α-Ga₂O₃(11-20)", "family": "contacts to zinc oxide and gallium oxide", "design": {"semiconductor": "alpha-Ga2O3", "face": "(11-20)", "contact": "Ru2Si"}, "name": "Ru₂Si on α-Ga₂O₃(11-20)", "semiconductor": "alpha-Ga2O3", "semiconductor_face": "(11-20)", "contact": "Ru2Si", "contact_structure": "Co₂Si type", "contact_space_group": "Pnma", "spin": "none, so any magnetic order is left out", "terminating_element": null, "segregated_element": null, "method": "Periodic cells of alternating semiconductor and contact, each with two interfaces and its own orientation of the contact, which takes the strain. The learned potential PET-MAD chose each cell's endings and arrangement. Our DFT code then relaxed all but the semiconductor's middle in r²SCAN (PAW, 480 eV). A barrier joins r²SCAN's Fermi level to the bulk's HSE06 band edges through the electrostatic potential in that middle, with spin–orbit coupling in the valence edge. It and the interface energy are means of the cell's two interfaces. The interface energy is against the bulk semiconductor and the strained contact, whose strain energy is the learned potential's, at the chemical potentials given, which are in the middle of any range that is left free, and against the pure element for any added atoms. That with no reservoir has each cell at the potentials that favour it least, of those that the two crystals allow. A relaxation has settled once its forces are under 0.12 eV/Å and the next step promises under 0.03 eV, or once they are under 0.35 eV/Å and two steps have gained under 0.03 eV.", "check_against_measurements": {"summary": "This method failed its comparison with measurements on such contacts. Against published electron barriers of 28 contacts on ZnO and β-Ga₂O₃, it was 0.57 eV off (root mean square), and 0.28 eV too low on average. The difference between two contacts was 0.75 eV off, which is worse than the 0.25 eV of predicting none, as it makes barriers vary with the metal far more than measured ones do. Compounds and interface energies are unchecked. That comparison came before the search was made to favour stoichiometric faces, and a rerun of most of its cases was still worse than predicting none. The calculated gaps of ZnO and β-Ga₂O₃ are only 2.50 and 4.19 eV, against a measured 3.35 (as quoted in Allen's thesis, University of Canterbury, 2008) and 4.88 (as quoted by Mock et al., Physical Review B 96, 245205, 2017), so hole barriers are probably too low. So these values are this method's, and aren't known to be a real contact's.", "properties": {}}, "notes": ["with one cell, the barrier is that of the arrangement found, and another search could give a different one", "every interface is clean and at 0 K; the search lets the outer 3 to 4 Å of each crystal mix, which for a reactive metal can take up most or all of the contact, as that may be only 11 Å thick", "the search is short and can miss the lowest arrangement, and the barriers have no image lowering or band bending", "the k-mesh is shifted to leave out the zone's centre, so states at a band's very edge aren't sampled; a negative barrier means that the Fermi level lies in the band, and its size is rough", "VASP supplied the band edges' small steps from the k-mesh to the true extrema, and the spin–orbit shift", "in choosing the cells, any more or less O than a stoichiometric face has was priced at whichever end of the semiconductor's range of chemical potentials favours it least"], "caution": "Some of these results are doubtful; see the notes after them.", "electron_barrier_eV": 0.94, "hole_barrier_eV": 3.68, "hse06_band_gap_eV": 4.62, "interface_energy_J_per_m2": 0.01, "interface_energy_with_no_reservoir_J_per_m2": 2.07, "values_are": "means over the cells", "cells_without_a_result": 0, "barrier_standard_error_eV": 0.27, "barrier_standard_error_is": "from the 0.27 eV by which such a contact's cells usually scatter", "chemical_potentials_against_the_elements_eV": {"Ga": -2.59, "O": -1.72, "Ru": -0.3, "Si": -0.6}, "cells": [{"contact_face": "(010)", "contact_strains_percent": [4.5, -4.9], "area_angstrom2": 38.7, "formula": "Ga36O58Ru26Si18", "electron_barrier_eV": 0.94, "hole_barrier_eV": 3.68, "interface_energy_J_per_m2": 0.01, "k_mesh": [6, 4, 1], "largest_force_eV_per_angstrom": 0.085, "relaxation_settled": true, "thickest_mixed_layer_angstrom": 0.0, "contact_atoms": 44, "contact_atoms_over_3.6_angstrom_from_the_semiconductors": 25, "structure_from_the_learned_potential": {"lattice_angstrom": [[5.325, 0.0, 0.0], [0.659, 7.264, 0.0], [1.604, -1.163, 38.957]], "species": ["Si", "Si", "Ru", "Ru", "Ru", "Ru", "Si", "Ru", "Si", "Ru", "Si", "O", "O", "O", "O", "Ga", "Ga", "Ga", "Ga", "O", "O", "O", "O", "O", "O", "Ga", "Ga", "Ga", "Ga", "O", "O", "O", "O", "O", "O", "Ga", "Ga", "Ga", "Ga", "O", "O", "O", "O", "O", "O", "Ga", "Ga", "Ga", "Ga", "O", "O", "O", "O", "O", "O", "Ga", "Ga", "Ga", "Ga", "O", "O", "O", "O", "O", "O", "Ga", "Ga", "Ga", "Ga", "O", "O", "O", "O", "O", "O", "Ga", "Ga", "Ga", "Ga", "O", "O", "O", "O", "O", "O", "Ga", "Ga", "Ga", "Ga", "O", "O", "O", "O", "O", "O", "Ga", "Ga", "Ga", "Ga", "O", "O", "O", "O", "O", "O", "Si", "Si", "Si", "Ru", "Ru", "Ru", "Si", "Ru", "Si", "Si", "Ru", "Si", "Ru", "Ru", "Ru", "Ru", "Si", "Ru", "Ru", "Ru", "Si", "Si", "Ru", "Si", "Ru", "Ru", "Ru", "Ru", "Si", "Ru", "Ru", "Ru", "Si"], "cartesian_positions_angstrom": [[0.724, 2.061, -15.735], [4.037, 4.5, -15.704], [2.519, 7.099, -15.559], [1.65, 4.355, -15.572], [5.204, 6.559, -15.481], [3.614, 2.14, -15.329], [3.153, 0.481, -13.788], [5.061, 4.039, -13.669], [1.918, 2.83, -13.66], [0.346, 1.063, -13.571], [1.606, 5.969, -13.556], [3.054, 5.414, -12.741], [3.701, 0.492, -12.195], [0.62, 5.363, -12.179], [2.426, 2.983, -12.036], [4.406, 2.761, -11.577], [1.58, 1.027, -11.232], [4.413, 6.127, -11.203], [2.11, 4.664, -11.086], [3.98, 4.351, -10.477], [2.508, 6.531, -10.442], [5.426, 1.829, -10.293], [2.728, 1.749, -9.783], [5.167, 6.566, -9.522], [1.241, 4.307, -9.475], [4.221, 1.088, -8.799], [1.365, 2.54, -8.706], [4.664, 4.676, -8.685], [1.7, 6.254, -8.684], [4.764, 2.905, -8.001], [0.848, 0.734, -7.97], [3.178, 5.454, -7.771], [0.508, 5.447, -7.232], [3.523, 0.716, -7.032], [2.121, 2.923, -6.998], [4.354, 6.23, -6.234], [1.982, 4.676, -6.219], [4.02, 2.569, -6.237], [1.632, 1.05, -6.222], [3.877, 4.346, -5.498], [2.449, 6.543, -5.493], [5.486, 1.814, -5.266], [2.826, 1.811, -4.736], [1.205, 4.343, -4.506], [5.115, 6.554, -4.513], [1.357, 2.582, -3.738], [4.298, 1.05, -3.738], [4.627, 4.682, -3.738], [1.687, 6.214, -3.738], [0.873, 0.713, -2.982], [4.781, 2.919, -2.982], [3.157, 5.448, -2.76], [5.819, 5.448, -2.225], [3.536, 0.713, -2.003], [2.119, 2.919, -2.003], [4.349, 6.214, -1.246], [1.965, 4.682, -1.246], [1.635, 1.05, -1.246], [4.019, 2.582, -1.246], [3.865, 4.345, -0.489], [2.449, 6.551, -0.489], [5.49, 1.816, -0.267], [2.827, 1.816, 0.267], [1.203, 4.345, 0.489], [5.111, 6.551, 0.489], [1.357, 2.582, 1.246], [4.298, 1.05, 1.246], [4.627, 4.682, 1.246], [1.687, 6.214, 1.246], [0.873, 0.713, 2.003], [4.781, 2.919, 2.003], [3.157, 5.448, 2.225], [0.494, 5.448, 2.76], [3.536, 0.713, 2.982], [2.119, 2.919, 2.982], [4.349, 6.214, 3.738], [1.965, 4.682, 3.738], [1.635, 1.05, 3.738], [4.019, 2.582, 3.738], [3.861, 4.342, 4.506], [2.45, 6.559, 4.504], [5.484, 1.808, 4.745], [2.823, 1.81, 5.275], [1.196, 4.342, 5.487], [5.121, 6.558, 5.497], [1.334, 2.568, 6.205], [1.673, 6.261, 6.218], [4.63, 4.672, 6.217], [4.268, 1.056, 6.277], [4.765, 2.919, 7.036], [0.859, 0.742, 7.061], [3.153, 5.499, 7.178], [0.528, 5.425, 7.753], [2.123, 2.896, 7.96], [3.562, 0.672, 8.027], [2.032, 4.665, 8.624], [4.393, 6.14, 8.711], [1.64, 1.181, 8.768], [4.032, 2.652, 8.805], [3.764, 4.45, 9.424], [2.224, 6.681, 9.536], [0.246, 2.264, 9.896], [2.877, 1.704, 10.212], [5.152, 6.843, 10.468], [1.178, 4.618, 10.458], [1.418, 6.256, 10.943], [0.494, 3.244, 11.238], [3.354, 0.578, 11.316], [2.642, 6.733, 12.934], [4.836, 4.322, 13.189], [4.005, 1.638, 13.23], [2.468, 4.329, 13.227], [1.351, 2.249, 13.218], [5.538, 6.657, 13.345], [2.585, 0.865, 15.146], [3.177, 3.251, 15.265], [0.276, 3.19, 15.174], [1.419, 5.33, 15.233], [4.139, 5.929, 15.244], [0.187, 0.693, 15.246], [3.919, 1.584, 17.239], [2.456, 4.393, 17.274], [2.574, 6.861, 17.228], [4.882, 4.274, 17.25], [1.329, 2.22, 17.266], [5.504, 6.632, 17.251], [2.595, 0.924, 19.254], [3.209, 3.255, 19.295], [0.296, 3.158, 19.291], [1.431, 5.319, 19.271], [4.197, 5.976, 19.224], [0.186, 0.683, 19.325], [3.907, 1.597, 21.311], [2.434, 4.366, 21.367], [2.663, 6.804, 21.242], [4.854, 4.402, 21.294], [1.308, 2.219, 21.317], [5.57, 6.708, 21.45]]}, "structure_relaxed_in_r2scan": {"lattice_angstrom": [[5.325, 0.0, 0.0], [0.659, 7.264, 0.0], [1.6, -1.139, 38.901]], "species": ["Si", "Si", "Ru", "Ru", "Ru", "Ru", "Si", "Ru", "Si", "Ru", "Si", "O", "O", "O", "O", "Ga", "Ga", "Ga", "Ga", "O", "O", "O", "O", "O", "O", "Ga", "Ga", "Ga", "Ga", "O", "O", "O", "O", "O", "O", "Ga", "Ga", "Ga", "Ga", "O", "O", "O", "O", "O", "O", "Ga", "Ga", "Ga", "Ga", "O", "O", "O", "O", "O", "O", "Ga", "Ga", "Ga", "Ga", "O", "O", "O", "O", "O", "O", "Ga", "Ga", "Ga", "Ga", "O", "O", "O", "O", "O", "O", "Ga", "Ga", "Ga", "Ga", "O", "O", "O", "O", "O", "O", "Ga", "Ga", "Ga", "Ga", "O", "O", "O", "O", "O", "O", "Ga", "Ga", "Ga", "Ga", "O", "O", "O", "O", "O", "O", "Si", "Si", "Si", "Ru", "Ru", "Ru", "Si", "Ru", "Si", "Si", "Ru", "Si", "Ru", "Ru", "Ru", "Ru", "Si", "Ru", "Ru", "Ru", "Si", "Si", "Ru", "Si", "Ru", "Ru", "Ru", "Ru", "Si", "Ru", "Ru", "Ru", "Si"], "cartesian_positions_angstrom": [[0.748, 2.057, -15.712], [4.043, 4.499, -15.666], [2.523, 7.084, -15.563], [1.641, 4.38, -15.54], [5.219, 6.58, -15.444], [3.625, 2.163, -15.266], [3.07, 0.506, -13.755], [5.044, 4.059, -13.606], [1.882, 2.855, -13.625], [0.359, 1.053, -13.536], [1.656, 5.946, -13.541], [3.105, 5.42, -12.698], [3.712, 0.497, -12.191], [0.666, 5.39, -12.152], [2.396, 3.003, -12.002], [4.394, 2.74, -11.575], [1.551, 1.002, -11.236], [4.424, 6.126, -11.211], [2.131, 4.668, -11.06], [3.992, 4.355, -10.447], [2.518, 6.526, -10.406], [5.42, 1.828, -10.247], [2.719, 1.744, -9.768], [5.167, 6.562, -9.501], [1.251, 4.313, -9.439], [4.212, 1.089, -8.807], [1.353, 2.532, -8.712], [4.67, 4.682, -8.683], [1.702, 6.257, -8.681], [4.759, 2.913, -7.977], [0.848, 0.727, -7.943], [3.18, 5.458, -7.738], [0.507, 5.452, -7.204], [3.525, 0.719, -7.014], [2.115, 2.918, -6.982], [4.352, 6.23, -6.234], [1.982, 4.675, -6.224], [4.018, 2.568, -6.239], [1.632, 1.053, -6.222], [3.872, 4.34, -5.478], [2.451, 6.55, -5.474], [5.485, 1.815, -5.248], [2.826, 1.81, -4.717], [1.205, 4.345, -4.494], [5.112, 6.552, -4.498], [1.357, 2.582, -3.738], [4.298, 1.05, -3.738], [4.627, 4.682, -3.738], [1.687, 6.214, -3.738], [0.873, 0.713, -2.982], [4.781, 2.919, -2.982], [3.157, 5.448, -2.76], [5.819, 5.448, -2.225], [3.536, 0.713, -2.003], [2.119, 2.919, -2.003], [4.349, 6.214, -1.246], [1.965, 4.682, -1.246], [1.635, 1.05, -1.246], [4.019, 2.582, -1.246], [3.865, 4.345, -0.489], [2.449, 6.551, -0.489], [5.49, 1.816, -0.267], [2.827, 1.816, 0.267], [1.203, 4.345, 0.489], [5.111, 6.551, 0.489], [1.357, 2.582, 1.246], [4.298, 1.05, 1.246], [4.627, 4.682, 1.246], [1.687, 6.214, 1.246], [0.873, 0.713, 2.003], [4.781, 2.919, 2.003], [3.157, 5.448, 2.225], [0.494, 5.448, 2.76], [3.536, 0.713, 2.982], [2.119, 2.919, 2.982], [4.349, 6.214, 3.738], [1.965, 4.682, 3.738], [1.635, 1.05, 3.738], [4.019, 2.582, 3.738], [3.858, 4.343, 4.49], [2.444, 6.553, 4.487], [5.482, 1.807, 4.721], [2.818, 1.806, 5.254], [1.185, 4.334, 5.466], [5.116, 6.559, 5.474], [1.325, 2.563, 6.206], [1.664, 6.253, 6.215], [4.617, 4.669, 6.222], [4.259, 1.047, 6.276], [4.755, 2.907, 7.01], [0.849, 0.734, 7.037], [3.136, 5.488, 7.155], [0.501, 5.415, 7.725], [2.115, 2.89, 7.937], [3.549, 0.65, 7.999], [2.012, 4.655, 8.622], [4.379, 6.133, 8.728], [1.618, 1.171, 8.768], [4.019, 2.634, 8.801], [3.754, 4.432, 9.39], [2.213, 6.647, 9.494], [0.254, 2.254, 9.844], [2.874, 1.683, 10.163], [5.147, 6.84, 10.45], [1.165, 4.596, 10.431], [1.421, 6.239, 10.935], [0.496, 3.187, 11.246], [3.365, 0.614, 11.333], [2.632, 6.704, 12.924], [4.949, 4.385, 13.179], [4.034, 1.719, 13.194], [2.57, 4.307, 13.216], [1.384, 2.258, 13.219], [5.533, 6.746, 13.355], [2.663, 0.919, 15.127], [3.225, 3.307, 15.291], [0.348, 3.225, 15.158], [1.476, 5.385, 15.237], [4.19, 5.96, 15.226], [0.233, 0.748, 15.259], [3.938, 1.651, 17.244], [2.478, 4.447, 17.256], [2.636, 6.925, 17.219], [4.924, 4.318, 17.241], [1.328, 2.262, 17.26], [5.53, 6.685, 17.228], [2.637, 0.962, 19.247], [3.216, 3.309, 19.288], [0.312, 3.191, 19.284], [1.472, 5.375, 19.25], [4.233, 5.989, 19.214], [0.201, 0.704, 19.301], [3.923, 1.645, 21.295], [2.447, 4.4, 21.342], [2.677, 6.838, 21.2], [4.905, 4.418, 21.278], [1.319, 2.236, 21.299], [5.586, 6.752, 21.441]]}}], "notes_on_the_results": {"notes": ["in cell 1 the two interfaces together hold much more O than the semiconductor's formula gives, as the search could add and remove atoms; a real contact with less O to draw on could have another barrier", "the search could add or remove atoms at the chemical potentials given, as if from a reservoir, and the interface energy includes what that gained; had the two crystals been their only source, with pure elements left over, the same cells would give 2.07 J/m², or less if those elements reacted in turn"]}, "run_times": ["structure search with the learned potential PET-MAD (138 atoms): 807 s on 16 vCPUs (AMD EPYC).", "r²SCAN relaxation in our DFT code (138 atoms): 211 s on 16 vCPUs (AMD EPYC).", "r²SCAN single point in our DFT code (138 atoms): 426 s on 16 vCPUs (AMD EPYC)."]}